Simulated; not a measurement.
{"formula": "Li4GaF7", "space_group": "F-43m", "property": "Bader charges", "method": {"name": "r²SCAN, with Bader's analysis of the density", "program": "our DFT code", "known_error": "In our tests on over 100 crystals, our DFT code's and VASP's mean charges of an element differed by 0.01 e in the median, and by about 0.3 e at most, in perchlorates, where our DFT code's match a calculation with all the electrons."}, "notes": ["Sites are numbered by element in the order of the structure's list, and are given only where an element's atoms differ by 0.05 e or more.", "A Bader charge is not an oxidation state: in a salt it's usually smaller, and in an alloy it also counts how the atoms share the space.", "Our own script averages the atoms' charges, and gives any maximum of the density on a bond between two like atoms of a non-metal or metalloid to those atoms.", "The remaining notes are on the crystal's structure and ground state.", "The gap of a halide in r²SCAN is typically 25 to 35% too narrow, by our tests."], "values": {"mean_charges_e": {"Li": 0.91, "Ga": 2.21, "F": -0.83}, "charges_of_unlike_sites_e": {"F1": -0.89, "F2": -0.83}, "mean_basin_volumes_Å3": {"Li": 2.9, "Ga": 6.6, "F": 16.0}}, "structure": {"cell": {"a": 8.203}, "sites": [["Li", "16e", 0.3739, 0.3739, 0.3739], ["Ga", "4a", 0, 0, 0], ["F", "4c", 0.25, 0.25, 0.25], ["F", "24f", 0.2331, 0, 0]], "relaxed_in": "r²SCAN", "starting_structure": "a calculated one, made by putting other elements into a structure from the Materials Project or the Crystallography Open Database and relaxing it with the learned potential PET-OMat"}, "ground_state": {"method": "r²SCAN", "program": "our DFT code", "energy_above_hull_meV_per_atom": 39, "magnetic_order": "none"}, "notes_on_the_results": {"notes": ["The basins leave out 6% of the cell, where the density is under 0.001 electrons per bohr³."]}, "run_times": {"this_property": ["Our DFT code, r²SCAN single point with Bader charges (12 atoms, 7×7×7 k-mesh): 11 s on 4 vCPUs (Intel Xeon)."]}}